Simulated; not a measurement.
{"formula": "Ti4Mo2C3As3", "space_group": "C2/c", "property": "Bader charges", "method": {"name": "r²SCAN, with Bader's analysis of the density", "program": "our DFT code", "known_error": "In our tests on over 100 crystals, our DFT code's and VASP's mean charges of an element differed by 0.01 e in the median, and by about 0.3 e at most, in perchlorates, where our DFT code's match a calculation with all the electrons."}, "notes": ["A Bader charge is not an oxidation state: in a salt it's usually smaller, and in an alloy it also counts how the atoms share the space.", "Our own script averages the atoms' charges, and gives any maximum of the density on a bond between two like atoms of a non-metal or metalloid to those atoms.", "Electrons between the atoms, as in an electride, count as an atom's unless the density has a maximum there."], "structure": {"cell": {"a": 9.686, "b": 5.609, "c": 12.1, "beta": 105.45}, "sites": [["Ti", "8f", 0.1157, 0.0816, 0.0973], ["Ti", "8f", 0.2167, 0.0846, 0.4027], ["Mo", "8f", 0.0566, 0.4145, 0.9122], ["C", "4c", 0.25, 0.25, 0], ["C", "8f", 0.0854, 0.2433, 0.4999], ["As", "4e", 0, 0.9132, 0.25], ["As", "8f", 0.1654, 0.418, 0.2508]], "relaxed_in": "r²SCAN", "starting_structure": "a calculated one from the Open Quantum Materials Database"}, "values": {"mean_charges_e": {"Ti": 1.59, "Mo": 1.11, "C": -1.8, "As": -1.06}, "mean_basin_volumes_Å3": {"Ti": 8.8, "Mo": 13.0, "C": 12.2, "As": 20.1}}, "ground_state": {"method": "r²SCAN", "program": "our DFT code", "energy_above_hull_meV_per_atom": 0, "magnetic_order": "none"}, "run_times": {"this_property": ["Our DFT code, r²SCAN single point with Bader charges (24 atoms, 288 k-points): 38 s on 16 vCPUs (AMD EPYC)."]}}